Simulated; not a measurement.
{"formula": "CuGaCrO4", "space_group": "C222_1", "property": "orbital make-up of the electronic states", "method": {"name": "r²SCAN+U (U = 3 eV on Cu and 1 eV on Cr), with Löwdin's projections of the states", "program": "our DFT code", "known_error": "In our tests on eleven compounds of Cr to Ni, VASP's U, which acts on other orbitals than our DFT code's, gave the d states 1 to 9 points more of the valence edge, in one made the lowest empty state another band's, and moved the d states' centre up by up to 0.4 eV and the anion's p down by up to 0.6 in the five where those were compared, while another choice of orbitals often changes a share by 10 to 60% of itself."}, "notes": ["Our DFT code projects the states on free atoms' orbitals, made orthogonal by Löwdin's method, and our own script averages over energy, so counts and shares are approximate.", "A shell's centre is the mean energy of the middle 80% of its filled states, over all its element's atoms, and its marks are the means around their 10% and 90% points. Its count includes its share of the bonds, so a formally empty shell has one too.", "What a shell has below the lowest energy that is counted, as in the 2s bands of N, O and F, is left out, so its count can be short.", "Energies are from the valence-band top, and states are counted down to −12 eV, or −17 for Ga 4s. A shell may have gaps between its marks, so its centre is a mean and needn't be a level. Weight in a distant band can pull a mark far out, and the centre too.", "The U lowers the filled states of the shell that it acts on and raises the empty ones, so these figures depend on its size.", "The shares of the highest filled and the lowest empty state are means over any states that are degenerate with them. Those within 0.3 eV can differ, since a flatter band nearby can outweigh that state.", "The rest of the states lies in shells that aren't named, such as most elements' outer s, or in no orbital, as between the atoms. Most metals' empty p shells aren't projected on, so their neighbours' counts and shares take in part of that weight.", "The remaining notes are on the crystal's structure and ground state.", "In our tests on ten oxides and oxychlorides of divalent Cu, the gap in r²SCAN with a U missed measured ones by 0.4 eV on average, and was from 1.0 too narrow to 0.4 too wide.", "r²SCAN+U can choose the wrong magnetic order, or give one to a crystal that really has none.", "With a U, an order of the d orbitals can distort a crystal far more than it really does."], "caution": "The crystal's structure or ground state is in some doubt; see the notes after the results.", "values": {"filled_shells": {"Cu 3d": {"electrons_per_atom": 9.2, "centre_eV": -3.66, "lower_mark_eV": -5.9, "upper_mark_eV": -1.4}, "Ga 4s": {"electrons_per_atom": 0.5, "centre_eV": -6.61, "lower_mark_eV": -7.6, "upper_mark_eV": -3.3}, "Ga 4p": {"electrons_per_atom": 0.8, "centre_eV": -4.61, "lower_mark_eV": -6.4, "upper_mark_eV": -1.8}, "Cr 3d": {"electrons_per_atom": 4.1, "centre_eV": -2.23, "lower_mark_eV": -5.5, "upper_mark_eV": -0.3}, "O 2p": {"electrons_per_atom": 5.0, "centre_eV": -3.59, "lower_mark_eV": -6.2, "upper_mark_eV": -1.0}}, "shares_within_0.3_eV_of_the_valence_band_top_percent": {"O 2p": 47, "Cr 3d": 36, "Cu 3d": 14, "Ga 4p": 1, "the rest": 3}, "shares_within_0.3_eV_of_the_conduction_band_bottom_percent": {"Cu 3d": 67, "O 2p": 24, "Cr 3d": 2, "Ga 4p": 1, "Ga 4s": 1, "the rest": 5}, "shares_of_the_highest_filled_state_percent": {"O 2p": 48, "Cr 3d": 37, "Cu 3d": 12, "Ga 4p": 1, "the rest": 3}, "shares_of_the_lowest_empty_state_percent": {"Cu 3d": 63, "O 2p": 20, "Cr 3d": 6, "Ga 4p": 3, "Ga 4s": 1, "the rest": 7}}, "structure": {"cell": {"a": 8.125, "b": 8.561, "c": 8.22}, "sites": [["Cu", "8c", 0.1218, 0.1236, 0.1231], ["Ga", "4a", 0.7561, 0, 0], ["Ga", "4b", 0, 0.7381, 0.25], ["Cr", "8c", 0.1271, 0.3752, 0.3737], ["O", "8c", 0.1173, 0.1389, 0.374], ["O", "8c", 0.1179, 0.3875, 0.1357], ["O", "8c", 0.132, 0.1374, 0.8779], ["O", "8c", 0.1344, 0.3888, 0.6166]], "relaxed_in": "r²SCAN+U (U = 3 eV on Cu and 1 eV on Cr)", "starting_structure": "a calculated one from the Open Quantum Materials Database"}, "ground_state": {"method": "r²SCAN+U", "program": "our DFT code", "energy_above_hull_meV_per_atom": 13, "magnetic_order": "antiferromagnetic"}, "notes_on_the_results": {"notes": ["The remaining notes are on the crystal's structure and ground state.", "The crystal's relaxation began in space group P4_122 with 28 atoms in the primitive cell, and didn't keep that symmetry.", "The electrons with a U may settle in several states, and this is the lowest that a search found in this cell."]}, "run_times": {"this_property": ["Our DFT code, r²SCAN+U single point with density of states (56 atoms, 3×3×3 k-mesh, 7×7×7 k-mesh for the density of states, spin-polarised): 29 min on 16 vCPUs (AMD EPYC)."]}}